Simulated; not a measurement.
{"material": "amorphous SiO₂/largely crystalline HfO₂ with an oxide layer of 50% Ce and 50% Sc", "family": "dipole layers between amorphous silica and largely crystalline hafnia", "design": {"dopant": "Sc", "codopant": "Ce", "share": 50}, "added_cations_1e14_per_cm2": {"Ce": 3.63, "Sc": 3.63}, "method": "Learned potentials made this structure. NEP89 quenched the two films, and PET-MAD relaxed them, and then, with every mass set to 25 u, melted the middle of the stack at 5000 K, held it at 3200 K for 4.5 ps, cooled it to 1400 K in 9 ps and then to 100 K, and relaxed it. r²SCAN at 500 eV (PAW, Γ point, dipole correction) then relaxed it for up to 12 steps, towards 0.12 eV/Å. Atoms tagged 0 stayed where the potentials put them, and those tagged 2 moved as one body. The undoped stacks' and crystalline oxides' values were calculated beforehand in the DFT code, with the same PAW files. A threshold shift is the vacuum step of a blank, which is the same stack with a layer of HfO₂, less this stack's.", "check_against_measurements": "This method missed its check: for six elements, differences between mean shifts were 0.32 V off, where 0.25 was allowed and predicting no change gives 0.44. That supports a large change's direction, and not its size. The other quantities are unchecked. No measured shift was compared for Ce. Measured with Sc alone, in other stacks: −0.05 V for a whole film of its oxide, with fixed charge taken out (Adachi et al., ECS Transactions 11(4), 157, 2007).", "limits": "There is no silicon channel, gate metal or fixed charge, and the layer was put at the interface by hand. The potentials have no explicit long-range electrostatics. PET-MAD's energies favour large dipoles more than r²SCAN's do, so it probably exaggerates differences between layers. The slab's free faces can set its gap. The melt's height is fixed by an assumed volume for each oxide, which the added thickness mostly repeats.", "note": "This is one small glass. Its step scatters from glass to glass by 0.6 to 1.2 V, depending on the layer, so only the mean of many is a prediction. A state's shares are as the DFT code divides it among the atoms, and another division would give other shares.", "zero_of_the_shifts": "The blank only adds HfO₂ to HfO₂, which should shift nothing, yet its vacuum step lies 0.26 ± 0.05 V from that of the stack with no layer, for an unknown cause. So the zero of these shifts is unsure by about that much, and those from the blank were mostly more negative than the measured ones.", "threshold_shift_of_all_cells_V": {"mean": -0.417, "standard_error": 0.062, "cells": 126, "mean_from_the_stack_with_no_layer": -0.152}, "r2SCAN": {"vacuum_step_hafnia_less_silica_eV": 0.134, "slab_gap_eV": 0.555, "highest_filled_state_shares": {"O": 0.95, "Si": 0.0, "Hf": 0.05, "Ce": 0.0, "Sc": 0.0}, "lowest_empty_state_shares": {"O": 0.03, "Si": 0.0, "Hf": 0.0, "Ce": 0.97, "Sc": 0.0}, "threshold_shift_V": -1.423, "largest_force_left_eV_per_angstrom": 1.069, "dopants": {"Ce": {"effective_coordination_number": 4.12, "oxygen_bond_angstrom": 2.193, "share_of_its_oxygens_on_Si": 0.37, "share_of_its_oxygens_on_Hf": 0.63}, "Sc": {"effective_coordination_number": 4.71, "oxygen_bond_angstrom": 2.064, "share_of_its_oxygens_on_Si": 0.35, "share_of_its_oxygens_on_Hf": 0.53}}, "Si_O_Si_bridges": 43, "oxygens_on_one_Si": 10, "O_O_bonds": 0}, "structure_from_the_learned_potentials": {"cell_angstrom": [10.5, 10.5, 29.0], "elements": "O O O Si O Si Si Si Si O O O Si O O Si O O Si O Si O O Si O Si O Si O Si O O O O O Si O O Si O Si O O O O O O Si O O O O O O O Si O Si Si Si Si O Si O O O O O Si O O O O Hf O Hf Hf O O O O O O O O O Hf Hf O O O Hf O Hf O O O O Hf O Hf O O O Hf O Hf Hf O O O O Hf Hf Hf O Hf Hf O Hf O O O Hf Hf Hf O O O Hf O Hf O O O O O O O O Hf O O O Ce O O O O O Sc O Ce O O Sc Ce O O O O Sc Sc O Ce O", "tags": "1010011110010111110000110000100011111101010100100001000111101011010101002212212212222111212111222221221121112122122111121111221212211121211112221111111111111111111111", "positions_angstrom": [[2.65, 8.194, 11.02], [8.64, 5.703, 7.655], [2.322, 9.805, 9.172], [5.654, 4.928, 6.845], [6.681, 10.021, 8.955], [6.08, 0.999, 9.216], [0.457, 1.634, 13.842], [2.182, 9.304, 12.166], [1.682, 4.831, 9.348], [6.353, 4.644, 8.292], [8.553, 8.902, 7.537], [10.234, 2.855, 14.615], [1.719, 0.686, 8.636], [5.996, 1.249, 12.389], [8.131, 2.954, 12.213], [9.688, 9.92, 12.683], [4.748, 0.846, 10.129], [0.619, 9.697, 11.828], [2.967, 1.622, 6.067], [2.766, 3.223, 5.756], [8.082, 9.222, 9.034], [2.188, 3.916, 8.125], [7.306, 7.863, 9.87], [1.315, 2.682, 11.186], [8.873, 7.211, 5.508], [7.969, 4.474, 8.502], [9.904, 9.843, 5.496], [2.728, 4.519, 6.71], [10.296, 6.338, 15.124], [0.227, 0.651, 6.037], [0.451, 7.987, 6.877], [4.494, 1.259, 5.574], [0.703, 3.975, 10.334], [9.39, 9.228, 9.936], [0.324, 1.959, 12.232], [3.084, 8.409, 9.412], [1.572, 1.612, 9.969], [8.222, 4.639, 10.105], [8.563, 2.838, 6.114], [2.427, 3.42, 12.137], [8.208, 5.837, 6.084], [7.206, 1.754, 10.118], [2.876, 1.287, 7.661], [6.304, 6.476, 14.133], [8.455, 3.114, 7.728], [5.592, 3.574, 5.98], [2.921, 5.46, 10.133], [9.53, 8.482, 6.323], [0.432, 0.506, 7.653], [6.58, 5.996, 6.037], [1.726, 0.815, 5.375], [1.99, 1.365, 14.281], [4.114, 5.325, 6.971], [0.811, 6.047, 8.664], [7.326, 1.817, 5.699], [5.827, 8.074, 10.58], [5.793, 9.378, 11.542], [4.94, 0.241, 11.64], [5.508, 5.879, 12.854], [1.43, 6.865, 7.412], [7.482, 1.55, 11.733], [1.761, 5.754, 6.261], [7.784, 4.469, 11.72], [3.599, 1.231, 16.251], [8.563, 4.352, 5.428], [5.435, 6.882, 11.571], [5.712, 1.647, 7.812], [4.688, 8.268, 9.44], [5.797, 2.002, 6.242], [8.504, 0.34, 12.023], [2.737, 7.598, 8.042], [9.898, 2.016, 5.733], [8.297, 3.002, 21.812], [9.77, 10.001, 23.196], [4.212, 4.992, 16.43], [9.772, 3.001, 23.196], [1.933, 8.251, 22.093], [7.234, 1.623, 19.875], [0.566, 4.749, 23.564], [3.046, 6.501, 21.809], [9.659, 3.414, 17.587], [5.767, 6.503, 21.615], [8.625, 1.252, 23.625], [3.374, 4.751, 23.623], [8.295, 6.504, 21.813], [5.848, 8.716, 17.187], [5.676, 2.942, 19.556], [3.387, 10.17, 14.935], [0.566, 8.252, 23.567], [6.878, 7.957, 19.856], [5.766, 10.002, 21.615], [2.872, 1.234, 18.15], [4.552, 1.465, 19.064], [0.255, 6.579, 19.537], [0.52, 3.0, 21.608], [5.814, 1.251, 23.572], [3.048, 3.002, 21.808], [8.626, 8.254, 23.625], [4.52, 3.0, 23.199], [6.865, 3.223, 17.799], [7.183, 1.253, 22.1], [3.373, 1.252, 23.622], [3.08, 8.508, 16.036], [5.256, 9.77, 14.719], [7.185, 4.752, 22.099], [8.197, 4.779, 15.752], [5.59, 6.408, 19.528], [0.472, 9.826, 19.396], [0.517, 10.0, 21.61], [1.39, 6.402, 17.768], [0.518, 6.502, 21.61], [8.626, 4.754, 23.624], [8.059, 8.14, 18.18], [7.181, 8.253, 22.102], [1.935, 4.75, 22.093], [10.125, 0.216, 14.043], [2.925, 5.066, 18.036], [10.276, 4.397, 15.823], [6.954, 4.786, 19.958], [4.517, 10.001, 23.2], [4.055, 6.846, 18.332], [2.008, 3.08, 18.066], [1.694, 4.852, 19.908], [8.217, 4.84, 18.295], [1.934, 1.252, 22.093], [9.771, 6.502, 23.196], [9.926, 1.238, 19.058], [5.815, 4.751, 23.569], [5.326, 3.04, 14.616], [4.518, 6.5, 23.199], [5.769, 3.001, 21.615], [8.19, 1.472, 18.124], [9.653, 4.701, 19.757], [7.991, 8.194, 15.806], [3.373, 8.251, 23.621], [10.13, 9.01, 17.456], [0.565, 1.252, 23.564], [9.323, 6.462, 17.919], [1.573, 8.185, 19.988], [1.721, 1.28, 19.976], [0.474, 3.071, 19.462], [3.045, 10.002, 21.809], [8.294, 10.002, 21.812], [5.813, 8.251, 23.574], [3.392, 3.398, 14.839], [2.211, 8.878, 13.704], [6.745, 6.296, 17.826], [1.837, 10.074, 17.929], [3.994, 5.511, 13.335], [4.428, 4.539, 19.348], [6.902, 9.924, 15.915], [6.222, 4.593, 12.125], [9.657, 7.2, 11.03], [9.521, 8.297, 19.708], [8.556, 5.684, 12.456], [6.924, 3.192, 15.715], [0.894, 8.018, 16.273], [3.431, 10.483, 12.229], [7.773, 10.111, 17.877], [7.625, 1.394, 16.039], [9.107, 8.416, 12.938], [8.375, 6.787, 14.473], [2.494, 5.47, 12.002], [1.782, 4.384, 15.784], [5.004, 7.177, 16.261], [0.738, 6.465, 11.891]]}, "structure_after_r2SCAN": {"cell_angstrom": [10.5, 10.5, 29.0], "elements": "O O O Si O Si Si Si Si O O O Si O O Si O O Si O Si O O Si O Si O Si O Si O O O O O Si O O Si O Si O O O O O O Si O O O O O O O Si O Si Si Si Si O Si O O O O O Si O O O O Hf O Hf Hf O O O O O O O O O Hf Hf O O O Hf O Hf O O O O Hf O Hf O O O Hf O Hf Hf O O O O Hf Hf Hf O Hf Hf O Hf O O O Hf Hf Hf O O O Hf O Hf O O O O O O O O Hf O O O Ce O O O O O Sc O Ce O O Sc Ce O O O O Sc Sc O Ce O", "tags": "1010011110010111110000110000100011111101010100100001000111101011010101002212212212222111212111222221221121112122122111121111221212211121211112221111111111111111111111", "positions_angstrom": [[2.738, 8.268, 10.966], [8.64, 5.703, 7.655], [2.322, 9.803, 9.12], [5.654, 4.928, 6.845], [6.681, 10.021, 8.955], [6.065, 1.0, 9.218], [0.451, 1.645, 13.847], [2.186, 9.352, 12.051], [1.745, 4.858, 9.385], [6.353, 4.644, 8.292], [8.553, 8.902, 7.537], [10.158, 2.78, 14.682], [1.719, 0.686, 8.636], [6.052, 1.203, 12.399], [8.132, 2.95, 12.265], [9.76, 9.957, 12.497], [4.767, 0.799, 10.168], [0.7, 9.85, 11.649], [2.967, 1.622, 6.067], [2.766, 3.223, 5.756], [8.082, 9.222, 9.034], [2.188, 3.916, 8.125], [7.337, 7.855, 9.783], [1.405, 2.619, 11.161], [8.873, 7.211, 5.508], [7.969, 4.474, 8.502], [9.904, 9.843, 5.496], [2.728, 4.519, 6.71], [10.461, 6.508, 14.671], [0.227, 0.651, 6.037], [0.451, 7.987, 6.877], [4.494, 1.259, 5.574], [0.802, 4.005, 10.432], [9.41, 9.242, 9.903], [0.358, 2.08, 12.258], [3.13, 8.443, 9.364], [1.485, 1.579, 9.93], [8.353, 4.567, 10.056], [8.563, 2.838, 6.114], [2.782, 3.11, 11.892], [8.208, 5.837, 6.084], [7.179, 1.806, 10.102], [2.876, 1.287, 7.661], [6.388, 6.493, 13.787], [8.455, 3.114, 7.728], [5.592, 3.574, 5.98], [2.891, 5.507, 10.262], [9.53, 8.482, 6.323], [0.432, 0.506, 7.653], [6.58, 5.996, 6.037], [1.726, 0.815, 5.375], [1.978, 1.337, 14.27], [4.114, 5.325, 6.971], [0.811, 6.047, 8.664], [7.326, 1.817, 5.699], [5.841, 8.078, 10.448], [5.829, 9.311, 11.506], [5.002, 0.178, 11.67], [5.533, 5.842, 12.565], [1.43, 6.865, 7.412], [7.496, 1.556, 11.693], [1.761, 5.754, 6.261], [7.854, 4.44, 11.627], [4.005, 1.316, 15.786], [8.563, 4.352, 5.428], [5.409, 6.806, 11.284], [5.712, 1.647, 7.812], [4.731, 8.359, 9.303], [5.797, 2.002, 6.242], [8.546, 0.37, 11.886], [2.737, 7.598, 8.042], [9.898, 2.016, 5.733], [8.467, 3.042, 21.225], [9.941, 10.041, 22.609], [4.021, 5.03, 15.936], [9.942, 3.041, 22.609], [2.103, 8.291, 21.506], [7.421, 1.676, 19.29], [0.736, 4.789, 22.977], [3.216, 6.541, 21.222], [9.79, 3.43, 17.178], [5.937, 6.543, 21.028], [8.795, 1.292, 23.038], [3.544, 4.791, 23.036], [8.465, 6.544, 21.226], [5.944, 8.76, 16.811], [5.896, 2.983, 18.961], [3.428, 10.183, 14.749], [0.736, 8.292, 22.98], [7.029, 7.988, 19.321], [5.936, 10.041, 21.028], [2.991, 1.404, 17.577], [4.651, 1.599, 18.524], [0.313, 6.649, 18.984], [0.69, 3.04, 21.021], [5.984, 1.291, 22.985], [3.218, 3.041, 21.221], [8.796, 8.293, 23.038], [4.69, 3.04, 22.612], [7.081, 3.255, 17.172], [7.354, 1.292, 21.513], [3.543, 1.292, 23.035], [3.224, 8.369, 15.667], [5.25, 9.662, 14.382], [7.355, 4.792, 21.512], [8.561, 4.923, 15.39], [5.744, 6.447, 18.989], [0.648, 9.88, 18.782], [0.687, 10.04, 21.022], [1.309, 6.038, 17.003], [0.688, 6.542, 21.023], [8.797, 4.794, 23.037], [8.143, 8.235, 17.673], [7.352, 8.292, 21.515], [2.106, 4.789, 21.506], [10.156, 0.181, 13.902], [3.086, 5.172, 17.702], [10.694, 4.622, 15.505], [7.12, 4.833, 19.379], [4.687, 10.041, 22.612], [4.13, 6.901, 17.895], [2.075, 3.224, 17.276], [1.842, 4.859, 19.365], [8.35, 4.893, 17.717], [2.104, 1.292, 21.506], [9.941, 6.542, 22.609], [10.097, 1.25, 18.546], [5.985, 4.79, 22.982], [5.687, 3.368, 14.339], [4.688, 6.54, 22.612], [5.94, 3.04, 21.028], [8.398, 1.54, 17.555], [9.799, 4.798, 19.223], [8.029, 8.26, 15.401], [3.543, 8.291, 23.034], [10.278, 9.109, 16.969], [0.736, 1.292, 22.977], [9.394, 6.581, 17.422], [1.735, 8.189, 19.275], [1.907, 1.369, 19.351], [0.577, 3.149, 18.882], [3.215, 10.041, 21.222], [8.464, 10.042, 21.225], [5.984, 8.291, 22.987], [3.669, 3.352, 14.519], [2.102, 8.894, 13.575], [6.811, 6.312, 17.246], [2.027, 10.23, 17.152], [4.06, 5.462, 13.098], [4.619, 4.575, 18.879], [6.95, 9.987, 15.485], [6.297, 4.572, 11.884], [9.735, 7.179, 10.854], [9.681, 8.394, 19.191], [8.669, 5.635, 12.328], [7.502, 3.186, 14.999], [1.023, 8.092, 15.758], [3.465, 10.483, 12.261], [7.896, 10.189, 17.384], [7.798, 1.339, 15.487], [9.219, 8.432, 12.692], [8.463, 6.764, 14.199], [2.323, 5.171, 12.187], [1.757, 4.541, 14.233], [5.126, 7.242, 15.766], [0.799, 6.57, 11.762]]}, "run_times": ["melt and quench of 2 cells with the learned potential PET-MAD, 64 runs (166 atoms): 2,159 to 4,455 s each on 4 vCPUs (AMD EPYC, Intel Xeon).", "r²SCAN relaxation, 127 runs (166 atoms): 387 to 5,953 s each on 16 vCPUs (AMD EPYC, Intel Xeon).", "HSE06 single point, 4 runs (166 atoms): 468 to 1,099 s each on 16 vCPUs (AMD EPYC, Intel Xeon)."]}